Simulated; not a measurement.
{"formula": "CuCr2O6", "space_group": "P-1", "property": "band gap and magnetic moments under pressure", "method": {"name": "r²SCAN+U (U = 1 eV on Cr), from cells of slightly less and more volume with the shape and atoms relaxed, at 0 K", "program": "dft", "known_error": "In our tests of r²SCAN on nine mostly stiff crystals without moments, the gap's dE/d ln V was on average 1.0 eV from the measured one and its dE/dP 7 meV per GPa, though a soft crystal's error per GPa can be many times that, and those tests say nothing of a magnet's slopes."}, "notes": ["The remaining notes are on the crystal's structure and ground state.", "r²SCAN binds monovalent Cu in oxides too weakly against divalent Cu and the metal, by about 0.1 eV for each Cu atom in our test against measurement. So it makes Cu₂O unstable against CuO and Cu, though the real one is stable.", "A non-collinear magnetic order, of which none was calculated, may be lower.", "r²SCAN+U can choose the wrong magnetic order, or give one to a crystal that really has none."], "caution": "Some of these results are doubtful; see the notes after them.", "structure": {"cell": {"a": 3.662, "b": 4.996, "c": 6.368, "alpha": 78.21, "beta": 86.43, "gamma": 73.92}, "sites": [["Cu", "1a", 0, 0, 0], ["Cr", "2i", 0.2128, 0.529, 0.6783], ["O", "2i", 0.0969, 0.8363, 0.7451], ["O", "2i", 0.2572, 0.5134, 0.3852], ["O", "2i", 0.3102, 0.2513, 0.8837]], "relaxed_in": "r²SCAN+U (U = 1 eV on Cr)", "starting_structure": "a guess, made by putting other elements into another crystal's structure, and relaxing or resizing it with learned potentials"}, "values": {"gap_slope_with_pressure_meV_per_GPa": 22.5, "gap_slope_with_log_volume_eV": -1.0, "least_direct_gap_slope_with_log_volume_eV": 0.04, "log_moment_slope_with_log_volume": 0.13, "hydrostatic_bulk_modulus_GPa": 44.2}, "ground_state": {"method": "r²SCAN+U", "program": "dft", "energy_above_hull_meV_per_atom": 75, "band_gap_eV": 0.39, "magnetic_order": "ferrimagnetic", "kind_of_order_is_decided_in_this_method": false}, "notes_on_the_results": {"notes": ["With 1% less and more volume (steps of 0.01 in ln V), and the shape and atoms relaxed, in the same magnetic order, the pressure changes by +0.45 and −0.43 GPa, which is a bulk modulus of 44.2 GPa. Each 1% of volume changes a by 0.11%, b by 0.47% and c by 0.30%, and the angles too.", "The r²SCAN+U gap changes by +9 meV when squeezed and by −10 meV when stretched, so dE/d ln V is −1.00 eV and dE/dP is 22.5 meV per GPa.", "The least direct gap changes by −1 meV when squeezed and by 0 meV when stretched, so its dE/d ln V is 0.04 eV and its dE/dP is −0.8 meV per GPa.", "The integral of the spin density's size, which is 0.39 μB per atom, changes by −0.14% when squeezed and by +0.13% when stretched, so d ln m/d ln V is 0.13. The net moment doesn't change.", "A slope of under 1 eV in the volume is within the method's error, so even its sign is unsure.", "The remaining notes are on the crystal's structure and ground state.", "The magnetic order is undecided, since the lowest states are too close to rank with confidence.", "The gap depends on the order: in r²SCAN+U and on the same k-points, another state, with opposed spins and no net moment, has a gap that is 0.11 eV wider.", "The crystal has moments on Cu, which has no U, and in our tests on such compounds the gap in r²SCAN+U was typically a third of HSE06's."]}, "run_times": {"this_property": ["r²SCAN+U relaxation in a fixed cell, 9 runs (9 atoms, 350 k-points, spin-polarised): from 18 s (1 step) to 76 s (5 steps) on 16 vCPUs (AMD EPYC), summing to 5.6 min.", "r²SCAN+U single point with band energies, 3 runs (9 atoms, 350 k-points, bands at 115 k-points, spin-polarised): 15 to 17 s each on 16 vCPUs (AMD EPYC), summing to 48 s.", "Together these used 1.7 vCPU-hours."]}}